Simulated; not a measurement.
{"formula": "Pt9AgGa2", "space_group": "P4/mmm", "property": "Bader charges", "method": {"name": "r²SCAN, with Bader's analysis of the density", "program": "our DFT code", "known_error": "In our tests on over 100 crystals, our DFT code's and VASP's mean charges of an element differed by 0.01 e in the median, and by about 0.3 e at most, in perchlorates, where our DFT code's match a calculation with all the electrons."}, "notes": ["Sites are numbered by element in the order of the structure's list, and are given only where an element's atoms differ by 0.05 e or more.", "A Bader charge is not an oxidation state: in a salt it's usually smaller, and in an alloy it also counts how the atoms share the space.", "Our own script averages the atoms' charges, and gives any maximum of the density on a bond between two like atoms of a non-metal or metalloid to those atoms.", "Electrons between the atoms, as in an electride, count as an atom's unless the density has a maximum there.", "The values leave out spin–orbit coupling."], "structure": {"cell": {"a": 3.933, "c": 11.777}, "sites": [["Pt", "1a", 0, 0, 0], ["Pt", "2e", 0, 0.5, 0.5], ["Pt", "2g", 0, 0, 0.3372], ["Pt", "4i", 0, 0.5, 0.1736], ["Ag", "1c", 0.5, 0.5, 0], ["Ga", "2h", 0.5, 0.5, 0.3322]], "relaxed_in": "r²SCAN", "starting_structure": "a calculated one from the Alexandria database"}, "values": {"mean_charges_e": {"Pt": -0.26, "Ag": 0.33, "Ga": 1.03}, "charges_of_unlike_sites_e": {"Pt1": -0.16, "Pt2": -0.32, "Pt3": -0.3, "Pt4": -0.25}, "mean_basin_volumes_Å3": {"Pt": 16.5, "Ag": 13.5, "Ga": 10.1}}, "ground_state": {"method": "r²SCAN", "program": "our DFT code", "energy_above_hull_meV_per_atom": 51, "magnetic_order": "none"}, "run_times": {"this_property": ["Our DFT code, r²SCAN single point with Bader charges (12 atoms, 486 k-points): 46 s on 4 vCPUs (Intel Xeon)."]}}